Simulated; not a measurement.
{"formula": "Sc2Pd3Si5", "space_group": "Ibam", "property": "relaxed structure and formation energy", "method": {"name": "r²SCAN", "program": "dft", "known_error": "On alloys and other crystals with few anions or none in our tests, it missed measured formation enthalpies by 0.05 eV per atom and volumes by 1.5% on average. Its competing phases and elements may have used any of our builds. Put on one zero, their energies agreed within 0.13 meV per atom in nine of ten, but about one magnetic run in fifty ended in another state."}, "notes": ["A learned potential took the relaxation's first steps, and DFT finished it. No distortion of lower symmetry was looked for, except any that an order of spins or orbitals brings, so the crystal may be unstable against one.", "The hull is built from a list of measured and predicted phases of these elements, in the same method. Most of those were relaxed by a learned potential and then loosely by DFT, which in a few left the potential's cell as it was.", "In our tests the cohesive energies of 22 transition metals missed by 0.4 eV per atom on average, and a compound carries its elements' errors in proportion.", "The states at the Fermi level are averaged over about 0.1 eV.", "A label such as Pd1 counts that element's sites, in the structure's order.", "The formation energy is relative to hcp Sc (ferromagnetic in r²SCAN, unlike the real metal; the moments lower that metal by about 40 meV per Sc atom), fcc Pd (ferromagnetic in r²SCAN, unlike the real metal; the moments lower that metal by about 10 meV per Pd atom) and diamond Si.", "Our list of phases has no other structure of this formula, so none was compared."], "structure": {"cell": {"a": 9.958, "b": 11.123, "c": 5.789}, "sites": [["Sc", "8j", 0.2289, 0.3718, 0], ["Pd", "4a", 0, 0, 0.25], ["Pd", "8j", 0.117, 0.6379, 0], ["Si", "4b", 0.5, 0, 0.25], ["Si", "8g", 0, 0.2273, 0.25], ["Si", "8j", 0.1531, 0.1145, 0]], "relaxed_in": "r²SCAN", "before_relaxation": {"source": "a guess, made by putting other elements into a known structure and scaling its cell", "space_group": "Ibam", "cell": {"a": 9.654, "b": 11.215, "c": 5.698}, "sites": [["Sc", "8j", 0.2368, 0.3689, 0], ["Pd", "4a", 0, 0, 0.25], ["Pd", "8j", 0.112, 0.6342, 0], ["Si", "4b", 0.5, 0, 0.25], ["Si", "8g", 0, 0.2335, 0.25], ["Si", "8j", 0.1524, 0.1075, 0]]}}, "values": {"formation_energy_eV_per_atom": -0.669, "energy_above_hull_meV_per_atom": 72, "cohesive_energy_eV_per_atom": 5.04, "band_gap_eV": 0.0, "states_at_fermi_level_per_eV_per_atom": 0.3, "unenhanced_sommerfeld_coefficient_mJ_per_K2_per_mol_of_atoms": 0.7, "density_g_per_cm3": 5.69, "volume_Å3_per_atom": 16.03, "magnetic_order": "none", "dimensions_of_bonding": 3, "is_polar": false, "nearest_neighbours_Å": {"Pd–Si": 2.3, "Sc–Si": 2.94}, "neighbours": {"Sc": "10 Si at 2.94 to 3.26 Å and 7 Pd at 3.02 to 3.45 Å", "Pd1": "6 Si (4 at 2.46 and 2 at 2.53 Å), 2 Pd at 2.89 Å and 4 Sc at 3.38 Å", "Pd2": "5 Si (1 at 2.30, 2 at 2.39 and 2 at 2.41 Å) and 4 Sc (1 at 3.02, 2 at 3.10 and 1 at 3.16 Å)", "Si1": "4 Pd at 2.41 Å, 4 Si (2 at 2.89 and 2 at 3.03 Å) and 4 Sc at 3.05 Å", "Si2": "3 Pd (2 at 2.39 and 1 at 2.53 Å), 2 Si at 2.45 Å and 4 Sc (2 at 3.14 and 2 at 3.26 Å) [3 more Si at 2.89 to 3.03 Å]", "Si3": "3 Pd (1 at 2.30 and 2 at 2.46 Å), 2 Si at 2.45 Å and 4 Sc (1 at 2.94, 1 at 2.96 and 2 at 3.13 Å)"}, "shortest_distances_of_other_pairs_Å": {"Sc–Sc": 3.99}, "lowest_mixture_of_other_formulas": [{"formula": "ScPd2Si2", "space_group": "I4/mmm", "share_of_atoms": 0.583, "formation_energy_eV_per_atom": -0.845, "structure_is_by_analogy": true}, {"formula": "Sc5Pd4Si6", "space_group": "Immm", "share_of_atoms": 0.25, "formation_energy_eV_per_atom": -0.992}, {"formula": "Si", "share_of_atoms": 0.167}], "energy_above_that_mixture_meV_per_atom": 72}, "notes_on_the_results": {"notes": ["No lower state came from starting with parallel or opposed spins.", "Its electrons could fill whole bands, but these overlap the next by at least 0.72 eV."]}, "run_times": {"relaxation_and_ground_state": ["The learned potential PET-MAD, first guess at the structure, which DFT may not use (20 atoms): 17 s on 4 vCPUs (AMD EPYC).", "r²SCAN single point, 2 runs (20 atoms): 26 s (96 k-points, light settings) and 28 s (32 k-points, spin-polarised) on 4 vCPUs (Intel Xeon).", "r²SCAN single point, 9 runs: from 11 s (20 atoms, 96 k-points, spin-polarised, light settings) to 35 s (40 atoms, 48 k-points, spin-polarised, light settings) on 16 vCPUs (Intel Xeon), summing to 2.9 min.", "r²SCAN relaxation (20 atoms, 144 k-points, 5 steps): 15 s on 16 vCPUs (Intel Xeon).", "r²SCAN single point with band energies (20 atoms, 144 k-points, bands at 139 k-points): 33 s on 16 vCPUs (Intel Xeon).", "Together these used 64 vCPU-minutes."]}}